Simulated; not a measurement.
{"formula": "Hf12InAl3", "space_group": "P4/mmm", "property": "orbital make-up of the electronic states", "method": {"name": "r²SCAN, with Löwdin's projections of the states", "program": "our DFT code", "known_error": "In our tests on 61 crystals, our DFT code and VASP agreed within 0.05 eV on a centre and 1 point on a share nine times in ten, but another choice of orbitals often changes a share by 10 to 60% of itself, and typically moves a centre by 0.1 eV, or by 0.3 for an early metal's d and 0.7 for a metal's p."}, "notes": ["Our DFT code projects the states on free atoms' orbitals, made orthogonal by Löwdin's method, and our own script averages over energy, so counts and shares are approximate.", "A shell's centre is the mean energy of the middle 80% of its filled states, over all its element's atoms, and its marks are the means around their 10% and 90% points. Its count includes its share of the bonds, so a formally empty shell has one too.", "Energies are from the Fermi level, and states are counted down to −17 eV. A shell may have gaps between its marks, so its centre is a mean and needn't be a level. Weight in a distant band can pull a mark far out, and the centre too.", "Densities of states are of both spins, and are converged to about 5%, except beside narrow peaks and in dips. Those at the Fermi level are averaged over about 0.1 eV, so beside a steep edge they take in its tail.", "The rest of the states lies in shells that aren't named, such as most elements' outer s, or in no orbital, as between the atoms. Most metals' empty p shells aren't projected on, so their neighbours' counts and shares take in part of that weight.", "These states are calculated without spin–orbit coupling, which would split Hf 5d and In 5p."], "structure": {"cell": {"a": 4.345, "c": 17.361}, "sites": [["Hf", "1a", 0, 0, 0], ["Hf", "1b", 0, 0, 0.5], ["Hf", "2g", 0, 0, 0.2525], ["Hf", "4i", 0, 0.5, 0.1296], ["Hf", "4i", 0, 0.5, 0.3762], ["In", "1c", 0.5, 0.5, 0], ["Al", "1d", 0.5, 0.5, 0.5], ["Al", "2h", 0.5, 0.5, 0.2521]], "relaxed_in": "r²SCAN", "starting_structure": "a calculated one from the Alexandria database"}, "values": {"filled_shells": {"Hf 5d": {"electrons_per_atom": 3.1, "centre_eV": -1.72, "lower_mark_eV": -4.2, "upper_mark_eV": -0.3}, "In 5s": {"electrons_per_atom": 1.0, "centre_eV": -6.64, "lower_mark_eV": -8.0, "upper_mark_eV": -4.1}, "In 5p": {"electrons_per_atom": 2.4, "centre_eV": -2.79, "lower_mark_eV": -5.2, "upper_mark_eV": -1.2}, "Al 3p": {"electrons_per_atom": 2.4, "centre_eV": -2.66, "lower_mark_eV": -5.0, "upper_mark_eV": -1.1}}, "states_at_the_fermi_level_per_eV_per_atom": 0.76, "mean_states_per_eV_per_atom_in_ranges_from_the_fermi_level": {"−1.5 to 0 eV": 0.83, "−0.3 to 0 eV": 0.83, "0 to 0.3 eV": 0.61, "0 to 1.5 eV": 0.83}, "shares_at_the_fermi_level_percent": {"Hf 5d": 81, "Al 3p": 6, "In 5p": 2, "the rest": 11}, "states_at_the_fermi_level_per_eV_per_atom_of_its_element": {"Hf 5d": 0.83, "In 5s": 0.02, "In 5p": 0.26, "Al 3p": 0.24}}, "ground_state": {"method": "r²SCAN", "program": "our DFT code", "energy_above_hull_meV_per_atom": 12, "magnetic_order": "none"}, "notes_on_the_results": {"notes": ["Within 1.5 eV of the Fermi level the density of states, per eV and atom and averaged over about 0.1 eV, is highest (1.29) at +0.60 eV. It stays above half of that from +0.33 to +1.18 eV. Within 1.5 eV of the Fermi level it is lowest (0.13) at the upper end of that range."]}, "run_times": {"this_property": ["Our DFT code, r²SCAN single point with density of states (16 atoms, 192 k-points, 900-point k-mesh for the density of states): 47 s on 16 vCPUs (Intel Xeon)."]}}